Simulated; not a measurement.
{"formula": "Zn2TeSe", "space_group": "Cm", "property": "relaxed structure and formation energy", "method": {"name": "r²SCAN+rVV10", "program": "dft", "known_error": "On compounds with a large volume per atom in our tests, it missed measured formation enthalpies by 0.06 eV per atom and volumes by 1.7% on average. Its competing phases and elements may have used any of our builds. Put on one zero, their energies agreed within 0.13 meV per atom in nine of ten, but about one magnetic run in fifty ended in another state."}, "notes": ["A learned potential took the relaxation's first steps, and DFT finished it. No distortion of lower symmetry was looked for, except any that an order of spins or orbitals brings, so the crystal may be unstable against one.", "The values with spin–orbit coupling rest on a further run, with no atom moved. All the others leave it out.", "The hull is built from a list of measured and predicted phases of these elements, in the same method. Most of those were relaxed by a learned potential and then loosely by DFT, which in a few left the potential's cell as it was.", "A label such as Zn1 counts that element's sites, in the structure's order.", "The formation energy is relative to hcp Zn, trigonal Te and trigonal Se.", "The gap in r²SCAN+rVV10 is typically 20 to 30% too narrow, by our tests.", "With spin–orbit coupling a gap in r²SCAN+rVV10 is usually too narrow, so it needn't be nearer the real one than the gap without."], "structure": {"cell": {"a": 13.736, "b": 4.154, "c": 7.17, "beta": 100.22}, "sites": [["Zn", "2a", 0, 0, 0], ["Zn", "2a", 0.2363, 0, 0.7482], ["Zn", "2a", 0.4827, 0, 0.4668], ["Zn", "2a", 0.7463, 0, 0.2215], ["Te", "2a", 0.4301, 0, 0.8009], ["Te", "2a", 0.6761, 0, 0.54], ["Se", "2a", 0.1819, 0, 0.0543], ["Se", "2a", 0.9276, 0, 0.2906]], "relaxed_in": "r²SCAN+rVV10", "before_relaxation": {"source": "a calculated one from the Alexandria database", "space_group": "Cm", "cell": {"a": 13.966, "b": 4.22, "c": 7.295, "beta": 100.18}, "sites": [["Zn", "2a", 0, 0, 0], ["Zn", "2a", 0.2373, 0, 0.7485], ["Zn", "2a", 0.4842, 0, 0.4685], ["Zn", "2a", 0.7468, 0, 0.2224], ["Te", "2a", 0.4307, 0, 0.8013], ["Te", "2a", 0.6772, 0, 0.541], ["Se", "2a", 0.1823, 0, 0.0541], ["Se", "2a", 0.9284, 0, 0.2916]]}}, "values": {"formation_energy_eV_per_atom": -0.663, "energy_above_hull_meV_per_atom": 18, "cohesive_energy_eV_per_atom": 2.81, "band_gap_eV": 1.59, "gap_is_direct": true, "least_direct_gap_eV": 1.59, "density_g_per_cm3": 5.57, "volume_Å3_per_atom": 25.16, "magnetic_order": "none", "formation_energy_with_spin_orbit_eV_per_atom": -0.658, "band_gap_with_spin_orbit_eV": 1.42, "least_direct_gap_with_spin_orbit_eV": 1.42, "dimensions_of_bonding": 3, "is_polar": true, "nearest_neighbours_Å": {"Zn–Se": 2.44, "Zn–Te": 2.6}, "neighbours": {"Zn1 and Zn3": "2 Se at 2.46 to 2.48 Å and 2 Te at 2.60 to 2.62 Å [ZnSe₂Te₂ tetrahedron, angles 105 to 115°]", "Zn2": "1 Se at 2.44 Å and 3 Te (2 at 2.61 and 1 at 2.62 Å) [ZnSeTe₃ tetrahedron, angles 106 to 114°]", "Zn4": "3 Se (1 at 2.45 and 2 at 2.48 Å) and 1 Te at 2.63 Å [ZnSe₃Te tetrahedron, angles 105 to 114°]", "Te1 and Te2": "4 Zn at 2.60 to 2.63 Å", "Se1 and Se2": "4 Zn at 2.44 to 2.48 Å"}, "shortest_distances_of_other_pairs_Å": {"Zn–Zn": 3.96}, "lowest_mixture_of_other_formulas": [{"formula": "ZnSe", "space_group": "F-43m", "share_of_atoms": 0.5, "formation_energy_eV_per_atom": -0.828, "structure_is_from": "the Materials Project"}, {"formula": "ZnTe", "space_group": "F-43m", "share_of_atoms": 0.5, "formation_energy_eV_per_atom": -0.534, "structure_is_from": "the Materials Project"}], "energy_above_that_mixture_meV_per_atom": 18}, "measured": ["Measured on ZnSe0.5Te0.5 (alloy, F-43m): band gap 2.3 eV.", "Measured on ZnSe0.5Te0.5 (alloy, F-43m): band gap 2.12 eV."], "notes_on_the_results": {"notes": ["Through their 2 Te and 2 Se, Zn1 and Zn3 each share corners with 12 Zn (Zn–Se/Te–Zn 106 to 114°). Through its 3 Te and 1 Se, Zn2 shares corners with 12 Zn (Zn–Se/Te–Zn 106 to 112°). Through its 1 Te and 3 Se, Zn4 shares corners with 12 Zn (Zn–Se/Te–Zn 107 to 114°).", "Another structure of this formula, one from Alexandria in space group I-42d, lies 4 meV per atom below the crystal, which counts as a tie, and has nearly the same volume.", "No moments survive from a start with parallel spins.", "The band gap is direct, at Γ."]}, "run_times": {"relaxation_and_ground_state": ["The learned potential PET-MAD, first guess at the structure, which DFT may not use (8 atoms): 11 s on 4 vCPUs (Intel Xeon).", "r²SCAN+rVV10 single point, 3 runs (8 atoms): from 9 s (36 k-points) to 19 s (192 k-points) on 4 vCPUs (AMD EPYC), summing to 42 s.", "r²SCAN+rVV10 relaxation (8 atoms, 48 k-points, 5 steps): 18 s on 4 vCPUs (AMD EPYC).", "r²SCAN+rVV10 single point with band energies (8 atoms, 60 k-points, bands at 108 k-points): 10 s on 16 vCPUs (AMD EPYC).", "r²SCAN+rVV10 single point with band energies, 2 runs (8 atoms, 60 k-points): 10 s (bands at 10 k-points) and 13 s (bands at 15 k-points) on 4 vCPUs (AMD EPYC).", "r²SCAN+rVV10+SOC single point with band energies, 2 runs (8 atoms, 36 k-points): 11 s (with a search for the band edges over many further k-points) and 12 s (bands at 10 k-points) on 16 vCPUs (AMD EPYC).", "Together these used 15 vCPU-minutes."]}}